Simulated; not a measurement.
{"formula": "Sr2PdO4", "space_group": "Pbam", "property": "orbital make-up of the electronic states", "method": {"name": "r²SCAN, with Löwdin's projections of the states", "program": "our DFT code", "known_error": "In our tests on 61 crystals, our DFT code and VASP agreed within 0.05 eV on a centre and 1 point on a share nine times in ten, but another choice of orbitals often changes a share by 10 to 60% of itself, and typically moves a centre by 0.1 eV, or by 0.3 for an early metal's d and 0.7 for a metal's p."}, "notes": ["Our DFT code projects the states on free atoms' orbitals, made orthogonal by Löwdin's method, and our own script averages over energy, so counts and shares are approximate.", "A shell's centre is the mean energy of the middle 80% of its filled states, over all its element's atoms, and its marks are the means around their 10% and 90% points. Its count includes its share of the bonds, so a formally empty shell has one too.", "What a shell has below the lowest energy that is counted, as in the 2s bands of N, O and F, is left out, so its count can be short.", "Energies are from the valence-band top, and states are counted down to −12 eV. A shell may have gaps between its marks, so its centre is a mean and needn't be a level. Weight in a distant band can pull a mark far out, and the centre too.", "The shares of the highest filled and the lowest empty state are means over any states that are degenerate with them. Those within 0.3 eV can differ, since a flatter band nearby can outweigh that state.", "The rest of the states lies in shells that aren't named, such as most elements' outer s, or in no orbital, as between the atoms. Most metals' empty p shells aren't projected on, so their neighbours' counts and shares take in part of that weight.", "The empty d shell of Sr is projected on for the shares, and not for the counts.", "The d shell of Sr is wide enough to take in part of the neighbours' states, so its weight in the filled states can be too high."], "caution": "The crystal's structure or ground state is in some doubt; see the notes after the results.", "structure": {"cell": {"a": 6.094, "b": 9.835, "c": 3.312}, "sites": [["Sr", "4g", 0.0792, 0.3188, 0], ["Pd", "2b", 0, 0, 0.5], ["O", "4g", 0.1968, 0.0504, 0], ["O", "4h", 0.1292, 0.8112, 0.5]], "relaxed_in": "r²SCAN", "starting_structure": "a calculated one from the Open Quantum Materials Database"}, "values": {"filled_shells": {"Pd 4d": {"electrons_per_atom": 7.9, "centre_eV": -3.58, "lower_mark_eV": -5.3, "upper_mark_eV": -0.6}, "O 2p": {"electrons_per_atom": 5.1, "centre_eV": -2.32, "lower_mark_eV": -4.8, "upper_mark_eV": -0.7}}, "shares_within_0.3_eV_of_the_valence_band_top_percent": {"O 2p": 63, "Pd 4d": 30, "Sr 4d": 3, "the rest": 4}, "shares_within_0.3_eV_of_the_conduction_band_bottom_percent": {"O 2p": 46, "Pd 4d": 42, "Sr 4d": 4, "the rest": 8}, "shares_of_the_highest_filled_state_percent": {"O 2p": 67, "Pd 4d": 29, "the rest": 4}, "shares_of_the_lowest_empty_state_percent": {"Pd 4d": 42, "O 2p": 41, "Sr 4d": 8, "the rest": 9}}, "ground_state": {"method": "r²SCAN", "program": "our DFT code", "energy_above_hull_meV_per_atom": 80, "magnetic_order": "none"}, "notes_on_the_results": {"notes": ["The remaining notes are on the crystal's structure and ground state.", "In our tests on compounds of Rh, Ir, Pd, Pt or Au with oxygen or a halogen, so narrow a gap in r²SCAN was typically 45 to 65% narrower than HSE06's, which may itself be too wide."]}, "run_times": {"this_property": ["Our DFT code, r²SCAN single point with density of states, 2 runs (14 atoms, 135 k-points, 918-point k-mesh for the density of states): 19 s each on 16 vCPUs (AMD EPYC).", "Of these, the runs added for the analysis of the shells (methods run: r²SCAN) used 5.1 vCPU-minutes.", "Of these, the runs added for the analysis of the band edges (methods run: r²SCAN) used 5.1 vCPU-minutes.", "A calculation may also rest on runs that weren't added for it."]}}